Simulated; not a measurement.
{"defect": "S in place of O", "place": "3.2 Å into the amorphous SiO₂ from interface 2, monolayer MoS₂ over amorphous SiO₂", "stack": "amorphous SiO₂ on monolayer MoS₂", "series": ["S on the O site of amorphous SiO₂ in a stack of amorphous SiO₂ on monolayer MoS₂, by its depth at interface 2, monolayer MoS₂ over amorphous SiO₂"], "model": "The clean cell has 183 atoms and is 12.7 × 11.0 Å in the plane. It repeats 6 Å of monolayer MoS₂ and 16 Å of amorphous SiO₂, with no vacuum. The periodic stack alternates unstrained monolayer MoS₂ with amorphous SiO₂, whose outermost O atoms are 14 Å apart, across van der Waals gaps. The oxide's faces have 2.9 hydroxyl groups per nm². The oxide was melted and quenched alone, between flat walls, on the learned potential NEP89, and then annealed on the learned potential PET-MAD, while a restraint kept the film from polarising along the normal. This one was chosen from 8 that r²SCAN+rVV10 relaxed, by their energies, gaps, built-in fields and odd coordinations. r²SCAN+rVV10 aged it by keeping whichever of 84 local disturbances lowered it, and relaxed its atoms and its period. It is one model of many possible local structures.", "method": "Plane-wave PAW DFT in our DFT code, with waves that fade out about a cutoff of 510 eV and end at 561, the one k-point (¼, ¼, ¼) and 0.01 eV of Gaussian smearing. The meta-GGA r²SCAN and the screened hybrid HSE06 each relaxed all the atoms, at a fixed lattice. In this stack r²SCAN has rVV10 and HSE06 has D3(BJ), and the others have no dispersion. In the model that corrects for periodic images, the sheet has its bulk crystal's permittivities over one layer's spacing, and a further 0.6 Å of vacuum, with smoothed edges, parts it from the insulator on each side. That width was fitted to the far atoms' potentials in 58 charged states of such stacks with glasses, and in five with h-BN. The learned potential PET-MAD, which knows no charge, relaxed 44 starts near this site and proposed 10 forms. Rough neutral single points, and then the relaxed states' orbitals, suggested which charges could be stable with the Fermi level between about -1.6 and 3.7 eV on HSE06's scale below. No charge past ±4 was tried, nor past ±2 in a cell that differs from the clean one only by an O atom or an added H. r²SCAN relaxed the likeliest forms, and some that were built by rule, with the charge +4, +3, +2, +1 or 0. In each charge that it held, it also relaxed any new form among the lowest two that another learned potential found from those forms and 32 or more distortions. That search had two rounds, whose starts and forms are counted together, repeats included. The second had more and other distortions, and handed up to twice as many forms to r²SCAN. HSE06 relaxed the lowest of them and further starts, with the charge 0. Each charge's lowest state was then solved again, in every functional, with a free spin and a search for lower electronic states. A charge counts only if it stays at the defect. Its periodic images are removed by this study's own solution of Komsa and Pasquarello's model, with a Gaussian charge and a fitted dipole between layers of calculated permittivity, lined up at the far atoms. As a check, HSE06 relaxed each state again in a cell of twice the area, without that search. A layer's band edges are calculated apart, in the same functional on a k-mesh, and lined up by the potential at its inner atoms. They are the bulk material's, and lack a thin layer's confinement, though a monolayer's are those of the lone sheet. A crystal's have r²SCAN's shift from spin–orbit coupling, which nothing else has, and a glass's lie in the tails of its bands. No energy has vibrations or temperature.", "known_errors": "Against 10 measured levels of dangling bonds at Si and SiC under SiO₂, HSE06 was 0.58 eV off on average (28% of the gap). That failed our check, as it did no better between like cases than predicting no change. On Si its +1/0 levels were on average 0.31 eV too low (28%), and its 0/−1 levels 0.13 eV too high (12%). On SiC those of a C adatom over a second-layer C, which may not be the measured centre, were 2.01 eV too high (62%). Against 46 measured levels of main-group defects in bulk crystals, placed in the middle of such stacks' channels, HSE06 gave a value for 43, and was 0.13 eV off on average (7% of the gap). That missed our marks, but beat predicting no change between like cases. Against 24 measured levels of transition metals placed likewise, HSE06 was 0.18 eV off on average (13% of the gap). That passed our check. Against 9 measured levels in insulators, which are less surely assigned, HSE06 gave a value for 7, and was 0.54 eV off on average (8% of the insulator's calculated gap), mostly too low. That missed our marks, but beat predicting no change between like cases. Against 36 measured valence offsets at insulators, HSE06 was 0.73 eV off on average (36% of their size), mostly too low. That missed our marks, but beat predicting no change between like cases. HSE06's isotropic hyperfine couplings were a median of 22% from 9 measured ones. That missed our marks, but beat predicting no change between like cases. This stack's HSE06 barrier for holes from MoS₂ into amorphous SiO₂, as a mean over its interfaces, is 1.17 eV (30%) under one laboratory's measurement. A 4×4 k-mesh moved r²SCAN's formation energies of seven defects by up to 0.03 eV (about 1%) in a stack on Si that is 12 Å wide, and a Si vacancy's by 0.18 eV (about 5%) in one of 11 Å. The search for forms had one round unless the method says two, and it can miss a lower one, above all in a glass. After one round, a harder search put some charge over 0.1 eV lower in r²SCAN in 18 of 70 random defects, by 0.55 eV on average (19% of those formation energies) and up to 1.3. After two, a third round did so in 8 of 50 others, by 0.47 eV on average (23% of those formation energies) and up to 1.0. A state with fewer than two unpaired electrons had our DFT code's light search for lower electronic states, and its standard one lowered none of 180 such states. In 139 defects, VASP's r²SCAN levels on the same structures differed by 0.02 eV on average (0.8% of the first layer's HSE06 gap).", "notes": ["Other charges were tried only in r²SCAN, which gave none that HSE06 took up. This cell can't show a shallow level.", "The defect may have further levels in its own layer's wider gap, since a charge whose orbital lies in the bands of monolayer MoS₂ can't be kept on it here."], "conventions": "Edges, levels and orbitals count from each functional's own valence edge of monolayer MoS₂, where that layer comes nearest to the defect. A formation energy has the Fermi level there, and exchanges atoms with orthorhombic S₈ and O₂ molecules. A solid element has its r²SCAN structure, a dense k-mesh, and no spin unless it's Cr, Mn, Fe, Co or Ni. Atoms keep their numbers in the clean stack. The near atoms' places count from the defect's centre, with z across the layers. Each is at its periodic image nearest that, so a bond may cross the cell's edge. An IAO charge is an atom's charge in our DFT code's intrinsic atomic orbitals.", "the_site_in_the_clean_stack_in_HSE06": {"atoms": [{"atom": "O150", "bonds_angstrom": ["Si 1.610", "Si 1.622"], "bond_angles_degrees": [143.5], "iao_charge": -0.9}]}, "band_edges_eV": {"HSE06": {"monolayer MoS₂": {"valence": 0.0, "conduction": 2.12}, "amorphous SiO₂": {"valence": -2.76, "conduction": 4.72}}, "HISS": {"monolayer MoS₂": {"valence": 0.0, "conduction": 2.14}, "amorphous SiO₂": {"valence": -3.39, "conduction": 5.16}}, "TASK": {"monolayer MoS₂": {"valence": 0.0, "conduction": 1.76}, "amorphous SiO₂": {"valence": -2.38, "conduction": 6.12}}, "r²SCAN": {"monolayer MoS₂": {"valence": 0.0, "conduction": 1.73}, "amorphous SiO₂": {"valence": -2.13, "conduction": 4.11}}}, "lowest held charges as the Fermi level rises through the gap of monolayer MoS₂": {"HSE06": ["0"], "HISS": ["0"], "TASK": ["0"], "r²SCAN": ["0"]}, "charge_states": [{"charge": "0", "formation_energy_eV": {"HSE06": 3.34, "HISS": 3.61, "r²SCAN": 3.47}, "in_HSE06": {"net_spin_moment_mu_B": 0, "atoms": [{"atom": "S184", "bonds_angstrom": {"Si81": 2.097, "Si79": 2.125}, "bond_angles_degrees": [109.7], "iao_charge": -0.42}], "new_bonds_angstrom": {"Si79–S184": 2.13, "Si81–S184": 2.1}, "largest_move_of_a_host_atom_angstrom": {"within 5 Å": 0.65, "beyond": 1.01}, "localised_orbitals": [{"eV": -2.54, "spin": "both", "filling": 1.0, "share_on_the_near_atoms": 0.86, "largest_shares": {"S184": 0.51, "O174": 0.08}}, {"eV": -1.42, "spin": "both", "filling": 1.0, "share_on_the_near_atoms": 0.8, "largest_shares": {"S184": 0.63}}], "included_correction_for_periodic_images_eV": 0.0, "near_atoms_angstrom": {"S184": [0.0, 0.0, 0.0], "Si81": [1.75, 0.64, -0.96], "Si79": [-0.74, -1.75, -0.96], "O135": [2.49, 1.57, 0.14], "O139": [-0.71, -2.94, 0.15], "O157": [-2.28, -1.53, -1.41], "O164": [2.76, -0.55, -1.35], "O174": [0.06, -2.19, -2.27], "O110": [-2.96, 0.87, -0.67], "O114": [1.52, 1.57, -2.3], "Si85": [-3.54, -0.55, -1.21], "Si63": [-3.02, 2.28, -1.46], "O122": [-1.95, 2.42, -2.67], "O125": [-2.71, 3.46, -0.45], "Si61": [1.13, -2.73, -3.33], "Si86": [3.37, 2.92, -0.1], "Si88": [3.58, -1.71, -2.09]}}, "change of HSE06's formation energy in a cell of twice the area, eV": 0.02}], "to_add_to_HSE06's_formation_energies_eV": {"with S from monolayer MoS₂ that is in equilibrium with the element Mo": 1.45, "with O from amorphous SiO₂ that is in equilibrium with the element Si": -4.3}, "charges_tried_and_not_held": {"r²SCAN": {"+4": "a hole lay in the stack's own filled states, wholly or in part", "+3": "a hole lay in the stack's own filled states, wholly or in part", "+2": "a hole lay in the stack's own filled states, wholly or in part", "+1": "a hole lay in the stack's own filled states, wholly or in part"}}, "agreement_of_the_functionals": {"formation_energies_of_one_sign": "1 of 1"}, "run_times": ["r²SCAN relaxation in our DFT code (183 atoms): 63 s on 16 vCPUs (AMD EPYC).", "search of the defect's forms with the learned potential PET-MAD, 2 runs (183 atoms): 177 to 198 s each on 16 vCPUs (AMD EPYC, Intel Xeon).", "r²SCAN single point with a search for lower states in our DFT code (183 atoms): 199 s on 16 vCPUs (AMD EPYC).", "r²SCAN rough single points on the proposed forms in our DFT code, 3 runs (183 atoms): 27 to 109 s each on 16 vCPUs (AMD EPYC 9755).", "r²SCAN relaxation in our DFT code, 10 runs (183 atoms): 13 to 31 s each on one H100.", "relaxations with a learned potential, and not DFT, 2 runs (183 atoms): 9 to 10 s each on one shared H100.", "r²SCAN single point with a search for lower states in our DFT code (183 atoms): 18 s on one H100.", "HSE06 relaxation in our DFT code (183 atoms): 453 s on 16 vCPUs (AMD EPYC).", "HSE06 single point with a search for lower states in our DFT code (183 atoms): 909 s on 16 vCPUs (AMD EPYC).", "HSE06 relaxation in our DFT code, 2 runs (183 to 366 atoms): 20 to 50 s each on one H100.", "HSE06 single point with a search for lower states in our DFT code (183 atoms): 35 s on one H100.", "HISS single point with a search for lower states in our DFT code (183 atoms): 60 s on one H100.", "HISS single point with a search for lower states in our DFT code (183 atoms): 1,029 s on 16 vCPUs (AMD EPYC).", "TASK single point with a search for lower states in our DFT code (183 atoms): 18 s on one H100.", "TASK single point with a search for lower states in our DFT code (183 atoms): 193 s on 16 vCPUs (AMD EPYC).", "HSE06 relaxation in our DFT code (366 atoms): 61 s on one H200."]}